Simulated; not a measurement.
{"material": "amorphous SiO₂/largely crystalline HfO₂ with an oxide layer of 50% Ca and 50% Sn", "family": "dipole layers between amorphous silica and largely crystalline hafnia", "design": {"dopant": "Sn", "codopant": "Ca", "share": 50}, "added_cations_1e14_per_cm2": {"Ca": 3.63, "Sn": 3.63}, "method": "Learned potentials made this structure. NEP89 quenched the two films, and PET-MAD relaxed them, and then, with every mass set to 25 u, melted the middle of the stack at 5000 K, held it at 3200 K for 4.5 ps, cooled it to 1400 K in 9 ps and then to 100 K, and relaxed it. r²SCAN at 500 eV (PAW, Γ point, dipole correction) then relaxed it for up to 12 steps, towards 0.12 eV/Å. Atoms tagged 0 stayed where the potentials put them, and those tagged 2 moved as one body. The undoped stacks' and crystalline oxides' values were calculated beforehand in the DFT code, with the same PAW files. A threshold shift is the vacuum step of a blank, which is the same stack with a layer of HfO₂, less this stack's.", "check_against_measurements": "This method missed its check: for six elements, differences between mean shifts were 0.32 V off, where 0.25 was allowed and predicting no change gives 0.44. That supports a large change's direction, and not its size. The other quantities are unchecked. No measured shift was compared for Ca. No measured shift was compared for Sn.", "limits": "There is no silicon channel, gate metal or fixed charge, and the layer was put at the interface by hand. The potentials have no explicit long-range electrostatics. PET-MAD's energies favour large dipoles more than r²SCAN's do, so it probably exaggerates differences between layers. The slab's free faces can set its gap. The melt's height is fixed by an assumed volume for each oxide, which the added thickness mostly repeats.", "note": "This is one small glass. Its step scatters from glass to glass by 0.6 to 1.2 V, depending on the layer, so only the mean of many is a prediction. A state's shares are as the DFT code divides it among the atoms, and another division would give other shares.", "zero_of_the_shifts": "The blank only adds HfO₂ to HfO₂, which should shift nothing, yet its vacuum step lies 0.26 ± 0.05 V from that of the stack with no layer, for an unknown cause. So the zero of these shifts is unsure by about that much, and those from the blank were mostly more negative than the measured ones.", "threshold_shift_of_all_cells_V": {"mean": -0.522, "standard_error": 0.074, "cells": 123, "mean_from_the_stack_with_no_layer": -0.273}, "r2SCAN": {"vacuum_step_hafnia_less_silica_eV": -0.61, "slab_gap_eV": 2.481, "highest_filled_state_shares": {"O": 0.93, "Si": 0.06, "Hf": 0.0, "Ca": 0.01, "Sn": 0.0}, "lowest_empty_state_shares": {"O": 0.58, "Si": 0.02, "Hf": 0.02, "Ca": 0.04, "Sn": 0.34}, "threshold_shift_V": -0.358, "largest_force_left_eV_per_angstrom": 0.059, "dopants": {"Ca": {"effective_coordination_number": 4.71, "oxygen_bond_angstrom": 2.343, "share_of_its_oxygens_on_Si": 0.63, "share_of_its_oxygens_on_Hf": 0.47}, "Sn": {"effective_coordination_number": 4.47, "oxygen_bond_angstrom": 2.004, "share_of_its_oxygens_on_Si": 0.38, "share_of_its_oxygens_on_Hf": 0.5}}, "Si_O_Si_bridges": 41, "oxygens_on_one_Si": 14, "O_O_bonds": 0}, "structure_from_the_learned_potentials": {"cell_angstrom": [10.5, 10.5, 29.0], "elements": "O O O Si O O Si O O Si Si Si O O Si Si O Si O Si O Si Si Si O O Si O Si O O O Si Si O O Si O O Si O O Si O O O O O O O O O O Si O Si Si O O Si O O O O O O O O Si O O O O Hf Hf O O O O O O O O Hf Hf O O Hf O O O Hf O O O O Hf Hf O O O O Hf O Hf O O O Hf O Hf Hf O O O O O Hf Hf Hf O O O Hf Hf O O Hf O Hf O O O Hf O Hf O O O O Hf O Hf O O Ca O O Sn O O O O O O Ca Sn Ca O Sn Sn O O Ca", "tags": "01101111001111000100001000001101110101111011110100001100111001111000101021211221222121121211111111222211122221221211122112212211122222112112221111111111111111111111", "positions_angstrom": [[9.99, 1.163, 5.384], [6.232, 1.747, 10.392], [7.572, 5.774, 16.549], [6.334, 0.602, 7.174], [10.356, 8.515, 9.351], [2.621, 4.567, 15.609], [10.061, 4.451, 10.569], [0.881, 9.156, 11.738], [8.33, 4.993, 7.877], [7.31, 4.896, 9.141], [10.353, 1.758, 9.291], [4.069, 8.763, 9.7], [7.817, 10.304, 11.092], [0.203, 2.996, 10.257], [10.016, 8.405, 7.765], [2.273, 7.023, 6.994], [2.165, 5.665, 6.096], [5.944, 6.968, 11.139], [5.89, 4.426, 8.461], [10.462, 2.546, 6.174], [2.137, 4.033, 8.166], [7.879, 7.685, 5.951], [2.918, 3.472, 11.812], [8.198, 4.75, 6.26], [9.816, 9.944, 7.264], [5.176, 10.099, 6.622], [4.969, 8.501, 6.844], [7.59, 0.715, 6.156], [6.872, 9.747, 12.274], [6.788, 6.274, 9.933], [8.616, 7.689, 7.389], [3.823, 2.154, 11.342], [2.829, 3.171, 16.313], [0.984, 9.4, 10.155], [2.608, 6.528, 8.52], [8.363, 4.313, 10.283], [9.007, 10.452, 5.939], [1.639, 3.139, 12.635], [2.778, 4.578, 10.569], [7.46, 0.801, 9.874], [5.515, 0.203, 12.39], [3.49, 7.952, 6.4], [8.971, 5.76, 15.687], [8.833, 7.004, 14.607], [8.76, 1.605, 9.498], [4.519, 10.284, 10.1], [8.546, 9.016, 5.187], [10.077, 4.96, 12.072], [6.987, 0.029, 8.539], [0.841, 7.789, 7.044], [8.214, 6.169, 5.417], [1.482, 3.083, 5.813], [4.495, 7.612, 10.791], [5.183, 4.853, 13.436], [6.249, 7.796, 6.106], [5.566, 3.624, 7.062], [2.01, 5.182, 9.283], [5.211, 5.554, 14.888], [0.716, 0.465, 9.733], [2.477, 4.132, 6.581], [10.492, 2.224, 7.756], [7.456, 9.924, 13.752], [6.722, 8.177, 11.903], [2.463, 8.943, 9.591], [3.799, 4.398, 12.849], [5.664, 2.043, 7.374], [4.088, 3.887, 6.434], [4.992, 8.235, 8.433], [4.92, 1.026, 11.069], [6.736, 4.058, 6.013], [0.427, 5.463, 9.617], [9.41, 3.754, 5.83], [3.642, 0.385, 21.799], [9.161, 0.409, 19.74], [2.23, 5.642, 22.284], [5.547, 4.192, 17.524], [2.529, 9.049, 19.983], [8.85, 2.143, 23.763], [8.852, 9.139, 23.764], [2.502, 5.523, 20.081], [1.114, 0.392, 21.998], [6.366, 3.893, 21.999], [0.793, 9.143, 23.81], [6.638, 5.762, 18.454], [10.146, 0.391, 23.391], [2.028, 9.112, 16.473], [1.437, 2.18, 16.331], [2.231, 9.142, 22.284], [5.075, 2.242, 19.66], [8.851, 5.643, 23.766], [7.728, 9.212, 20.17], [9.209, 3.915, 19.744], [7.754, 2.131, 20.165], [6.871, 2.19, 16.244], [10.213, 5.755, 19.822], [2.574, 6.953, 17.972], [3.886, 7.302, 19.577], [6.674, 2.111, 18.331], [8.894, 7.386, 21.806], [3.6, 9.14, 23.757], [8.894, 0.387, 21.808], [0.792, 2.143, 23.811], [1.242, 9.202, 18.413], [5.285, 7.372, 18.008], [6.638, 4.081, 15.747], [6.366, 0.394, 21.998], [3.641, 3.889, 21.8], [1.113, 3.892, 21.996], [4.894, 7.392, 23.385], [10.303, 9.222, 20.03], [7.482, 9.143, 22.291], [2.229, 2.143, 22.283], [5.023, 9.129, 19.804], [6.04, 2.142, 23.812], [7.025, 9.241, 16.272], [0.332, 3.889, 18.316], [10.275, 2.135, 20.002], [4.893, 0.391, 23.384], [10.146, 3.891, 23.39], [1.228, 2.095, 18.576], [2.532, 2.158, 20.165], [1.116, 7.391, 21.997], [6.367, 7.393, 22.0], [3.875, 3.933, 19.693], [4.894, 3.892, 23.384], [6.041, 5.642, 23.813], [7.742, 5.634, 20.175], [6.564, 9.162, 18.382], [10.275, 9.621, 14.684], [7.481, 2.143, 22.29], [3.599, 2.14, 23.754], [3.601, 5.643, 23.755], [0.794, 5.641, 23.81], [10.146, 7.391, 23.39], [0.125, 0.395, 18.156], [9.181, 7.538, 19.756], [3.643, 7.388, 21.799], [7.842, 0.412, 18.244], [7.814, 7.506, 18.328], [8.891, 3.89, 21.808], [7.481, 5.643, 22.292], [6.04, 9.144, 23.812], [4.037, 0.412, 19.594], [8.606, 4.41, 14.834], [2.643, 10.321, 14.043], [1.08, 4.89, 13.883], [3.849, 1.976, 15.747], [6.246, 3.641, 13.705], [8.522, 8.89, 15.09], [1.959, 7.093, 14.049], [5.911, 5.802, 12.287], [5.053, 5.574, 19.822], [10.444, 5.701, 16.306], [0.019, 7.643, 18.116], [2.924, 3.429, 17.942], [3.411, 6.738, 15.827], [1.327, 8.874, 13.655], [5.828, 0.562, 15.305], [2.66, 0.518, 18.116], [0.929, 5.798, 18.181], [2.407, 0.448, 15.906], [7.91, 3.836, 18.253], [5.35, 0.367, 17.924], [8.03, 4.779, 12.696]]}, "structure_after_r2SCAN": {"cell_angstrom": [10.5, 10.5, 29.0], "elements": "O O O Si O O Si O O Si Si Si O O Si Si O Si O Si O Si Si Si O O Si O Si O O O Si Si O O Si O O Si O O Si O O O O O O O O O O Si O Si Si O O Si O O O O O O O O Si O O O O Hf Hf O O O O O O O O Hf Hf O O Hf O O O Hf O O O O Hf Hf O O O O Hf O Hf O O O Hf O Hf Hf O O O O O Hf Hf Hf O O O Hf Hf O O Hf O Hf O O O Hf O Hf O O O O Hf O Hf O O Ca O O Sn O O O O O O Ca Sn Ca O Sn Sn O O Ca", "tags": "01101111001111000100001000001101110101111011110100001100111001111000101021211221222121121211111111222211122221221211122112212211122222112112221111111111111111111111", "positions_angstrom": [[9.99, 1.163, 5.384], [6.268, 1.708, 10.432], [7.594, 5.608, 16.446], [6.334, 0.602, 7.174], [10.36, 8.508, 9.345], [2.643, 4.469, 15.555], [10.072, 4.441, 10.552], [0.916, 9.093, 11.715], [8.33, 4.993, 7.877], [7.31, 4.896, 9.141], [10.366, 1.74, 9.29], [4.076, 8.739, 9.708], [7.814, 10.202, 11.052], [0.214, 2.993, 10.234], [10.016, 8.405, 7.765], [2.273, 7.023, 6.994], [2.165, 5.665, 6.096], [5.926, 6.914, 11.136], [5.89, 4.426, 8.461], [10.462, 2.546, 6.174], [2.137, 4.033, 8.166], [7.879, 7.685, 5.951], [2.91, 3.423, 11.786], [8.198, 4.75, 6.26], [9.816, 9.944, 7.264], [5.176, 10.099, 6.622], [4.969, 8.501, 6.844], [7.59, 0.715, 6.156], [6.893, 9.678, 12.264], [6.806, 6.276, 9.921], [8.616, 7.689, 7.389], [3.856, 2.127, 11.339], [2.848, 3.042, 16.196], [1.0, 9.382, 10.144], [2.608, 6.528, 8.52], [8.37, 4.286, 10.252], [9.007, 10.452, 5.939], [1.62, 3.055, 12.573], [2.788, 4.551, 10.555], [7.477, 0.759, 9.884], [5.559, 0.166, 12.426], [3.49, 7.952, 6.4], [8.965, 5.588, 15.558], [8.814, 6.841, 14.49], [8.781, 1.564, 9.524], [4.555, 10.238, 10.147], [8.546, 9.016, 5.187], [10.062, 4.936, 12.057], [6.987, 0.029, 8.539], [0.841, 7.789, 7.044], [8.214, 6.169, 5.417], [1.482, 3.083, 5.813], [4.478, 7.556, 10.775], [5.163, 4.765, 13.388], [6.249, 7.796, 6.106], [5.566, 3.624, 7.062], [2.016, 5.179, 9.284], [5.248, 5.469, 14.828], [0.738, 0.451, 9.725], [2.477, 4.132, 6.581], [10.492, 2.224, 7.756], [7.543, 9.848, 13.709], [6.672, 8.108, 11.944], [2.478, 8.947, 9.56], [3.743, 4.362, 12.849], [5.664, 2.043, 7.374], [4.088, 3.887, 6.434], [4.992, 8.235, 8.433], [4.951, 0.99, 11.106], [6.736, 4.058, 6.013], [0.435, 5.464, 9.612], [9.41, 3.754, 5.83], [3.68, 0.2, 21.652], [9.194, 0.23, 19.587], [2.268, 5.457, 22.136], [5.547, 4.033, 17.416], [2.551, 8.88, 19.829], [8.889, 1.958, 23.616], [8.891, 8.954, 23.617], [2.532, 5.339, 19.931], [1.153, 0.208, 21.851], [6.404, 3.709, 21.852], [0.831, 8.958, 23.663], [6.643, 5.599, 18.337], [10.185, 0.207, 23.243], [2.085, 8.954, 16.312], [1.46, 2.049, 16.195], [2.269, 8.957, 22.137], [5.105, 2.069, 19.528], [8.89, 5.459, 23.618], [7.764, 9.04, 20.023], [9.228, 3.741, 19.592], [7.789, 1.943, 20.012], [6.879, 2.023, 16.121], [10.242, 5.588, 19.657], [2.561, 6.816, 17.866], [3.899, 7.136, 19.454], [6.7, 1.92, 18.204], [8.932, 7.202, 21.659], [3.639, 8.955, 23.61], [8.933, 0.202, 21.66], [0.83, 1.958, 23.664], [1.259, 9.015, 18.262], [5.276, 7.199, 17.871], [6.645, 3.911, 15.655], [6.405, 0.21, 21.851], [3.679, 3.704, 21.653], [1.151, 3.707, 21.848], [4.932, 7.207, 23.238], [10.341, 9.037, 19.87], [7.52, 8.958, 22.144], [2.267, 1.958, 22.136], [5.045, 8.964, 19.673], [6.078, 1.957, 23.665], [6.973, 9.037, 16.142], [0.345, 3.724, 18.164], [10.3, 1.966, 19.852], [4.932, 0.206, 23.237], [10.185, 3.706, 23.242], [1.248, 1.932, 18.439], [2.562, 1.965, 20.018], [1.154, 7.206, 21.85], [6.406, 7.209, 21.853], [3.92, 3.767, 19.562], [4.932, 3.707, 23.237], [6.079, 5.457, 23.665], [7.778, 5.446, 20.024], [6.57, 8.988, 18.256], [10.293, 9.434, 14.638], [7.519, 1.958, 22.143], [3.637, 1.955, 23.607], [3.639, 5.458, 23.608], [0.832, 5.456, 23.663], [10.184, 7.206, 23.242], [0.161, 0.219, 18.011], [9.202, 7.366, 19.608], [3.681, 7.203, 21.652], [7.871, 0.223, 18.087], [7.818, 7.334, 18.195], [8.93, 3.706, 21.66], [7.52, 5.458, 22.145], [6.079, 8.959, 23.664], [4.056, 0.251, 19.459], [8.586, 4.234, 14.723], [2.68, 10.217, 13.945], [1.107, 4.823, 13.838], [3.88, 1.864, 15.628], [6.184, 3.513, 13.618], [8.532, 8.723, 15.029], [2.042, 6.983, 13.947], [5.89, 5.689, 12.215], [5.08, 5.416, 19.708], [10.459, 5.513, 16.134], [0.018, 7.471, 17.932], [2.943, 3.252, 17.828], [3.477, 6.659, 15.763], [1.368, 8.752, 13.622], [5.831, 0.408, 15.185], [2.685, 0.349, 17.96], [0.938, 5.628, 18.012], [2.448, 0.323, 15.81], [7.927, 3.649, 18.099], [5.361, 0.2, 17.785], [8.001, 4.599, 12.616]]}, "run_times": ["melt and quench of 2 cells with the learned potential PET-MAD, 64 runs (164 atoms): 2,916 to 5,098 s each on 4 vCPUs (AMD EPYC, Intel Xeon).", "r²SCAN relaxation, 128 runs (164 atoms): 119 to 1,020 s each on 16 vCPUs (AMD EPYC, Intel Xeon).", "HSE06 single point, 2 runs (164 atoms): 821 to 843 s each on 16 vCPUs (Intel Xeon)."]}